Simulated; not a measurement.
{"material": "amorphous Si₀.₈Al₀.₂O₀.₇₆N₀.₇₆ on 4H-SiC", "family": "amorphous insulators on GaN and silicon carbide", "design": {"channel": "4H-SiC", "host": "Si", "guest": "Al", "share": 0.2, "nitrogen": 0.5}, "what": "one periodic stack of amorphous Si₀.₈Al₀.₂O₀.₇₆N₀.₇₆ and 4H-SiC(0001), with two interfaces", "formula": "Al10C120H24N42O42Si159", "method": "Quenched from the melt with the learned potential PET-MAD, and partly relaxed in r²SCAN with the channel's inner planes held. The barriers use this stack's line-up, HSE06 edges for the channel, and dielectric-dependent PBE0 edges for the vibrating glass. The channel is two mirrored halves, whose backs are capped with hydrogen and face each other across a gap.", "check_against_measurements": {"summary": "Barriers for holes were compared with 18 photoemission values from three groups, mostly of simple oxides on GaN. A change of insulator within one group's values was 0.63 eV off, against 1.03 eV for predicting no change, but among the metal oxides alone it was hardly better than predicting no change. Barriers for electrons failed the same check (1.6 eV off, no better than no change), and oxynitrides, the interface's own dipole and the other properties are unchecked.", "properties": {"barrier for holes": {"bar": "missed, with an error in a change of 0.63 eV, where 0.5 was allowed and predicting no change gives 1.03", "least_change_taken_as_resolved": "0.65 eV"}}, "failed": {"barrier for electrons": "an error in a change of 1.63 eV, against a bar of 0.50 and 1.60 for predicting no change"}}, "known_limit": "Against 12 measured cases on GaN and SiC, ten of this method's conduction edges were within about 0.8 eV, as often high as low. MgO's was about 3 eV too low, and that of an oxide of Al and Ti 1.5 eV too high. So a change in the barrier for electrons between insulators was no better than predicting none.", "caveats": ["By our own rule, a cell is partly crystallised if its cations' strongest Bragg peak is over half a perfect crystal's. Glassy ones have 0.15 to 0.4 of it, and some lie between.", "The hybrid's gaps of these glasses can miss those of real films by about 2 eV either way. Silica's is 9.9 eV against a measured 8.9 (Afanas'ev and Stesmans, 2000), and MgO's barriers on GaN are 2.3 eV for holes and 0.1 for electrons, against a measured 1.2 and 2.8 (Supardan and colleagues, 2019)."], "against_photoemission": "This very pair wasn't compared. In the check's SiO₂ on 4H-SiC, the insulator's conduction edge over the channel's valence edge is 0.13 eV above one group's measured value, and the barrier for holes is 0.88 eV above one group's measured value. Nitrogen moves the valence edge, and this design may miss by another amount.", "quench_ps": 13.8, "partly_crystallised": false, "strongest_bragg_peak_of_the_cations": 0.202, "barriers_ev": {"electrons": 1.547, "holes": 1.429}, "r2scan_gap_at_one_k_point_ev": 2.91, "largest_force_left_ev_angstrom": 0.055, "structure_from_learned_potential": {"lattice_angstrom": [[9.228, 5.328, 0.0], [-9.228, 5.328, 0.0], [0.0, 0.0, 45.642]], "sites_fractional": [["Si", 0.0172, 0.5089, 0.6045], ["Si", 0.1651, 0.8394, 0.6013], ["Si", 0.9989, 0.0058, 0.6011], ["Si", 0.1742, 0.341, 0.5995], ["Si", 0.3452, 0.6785, 0.5966], ["Si", 0.3371, 0.1707, 0.6026], ["Si", 0.4989, 0.5004, 0.6004], ["Si", 0.6737, 0.8464, 0.6005], ["Si", 0.4983, 0.0049, 0.6001], ["Si", 0.669, 0.3345, 0.5984], ["Si", 0.8357, 0.6734, 0.6045], ["Si", 0.8367, 0.172, 0.6006], ["C", 0.1716, 0.6735, 0.587], ["C", 0.3325, 0.0053, 0.5867], ["C", 0.1698, 0.1707, 0.5882], ["C", 0.3381, 0.5048, 0.5849], ["C", 0.5087, 0.8442, 0.5848], ["C", 0.5015, 0.3366, 0.5865], ["C", 0.6679, 0.6706, 0.5893], ["C", 0.8378, 0.0074, 0.5857], ["C", 0.6696, 0.169, 0.5861], ["C", 0.8422, 0.5067, 0.5903], ["C", 0.9971, 0.8367, 0.5876], ["C", 0.0048, 0.3395, 0.5879], ["Si", 0.1664, 0.6675, 0.5455], ["Si", 0.3329, 0.0009, 0.5455], ["Si", 0.1671, 0.1668, 0.5458], ["Si", 0.3343, 0.5004, 0.5444], ["Si", 0.5019, 0.8356, 0.5445], ["Si", 0.4994, 0.3333, 0.5452], ["Si", 0.6671, 0.6673, 0.5462], ["Si", 0.8338, 0.001, 0.545], ["Si", 0.667, 0.1663, 0.545], ["Si", 0.8363, 0.5022, 0.5466], ["Si", 0.9988, 0.8336, 0.5459], ["Si", 0.0007, 0.3348, 0.5458], ["C", 0.1667, 0.5, 0.5316], ["C", 0.3333, 0.8333, 0.5316], ["C", 0.1667, 1.0, 0.5316], ["C", 0.3333, 0.3333, 0.5316], ["C", 0.5, 0.6667, 0.5316], ["C", 0.5, 0.1667, 0.5316], ["C", 0.6667, 0.5, 0.5316], ["C", 0.8333, 0.8333, 0.5316], ["C", 0.6667, 1.0, 0.5316], ["C", 0.8333, 0.3333, 0.5316], ["C", 0.0, 0.6667, 0.5316], ["C", 0.0, 0.1667, 0.5316], ["Si", 0.1667, 0.5, 0.4901], ["Si", 0.3333, 0.8333, 0.4901], ["Si", 0.1667, 1.0, 0.4901], ["Si", 0.3333, 0.3333, 0.4901], ["Si", 0.5, 0.6667, 0.4901], ["Si", 0.5, 0.1667, 0.4901], ["Si", 0.6667, 0.5, 0.4901], ["Si", 0.8333, 0.8333, 0.4901], ["Si", 0.6667, 1.0, 0.4901], ["Si", 0.8333, 0.3333, 0.4901], ["Si", 0.0, 0.6667, 0.4901], ["Si", 0.0, 0.1667, 0.4901], ["C", 0.1667, 0.6667, 0.4763], ["C", 0.3333, 0.0, 0.4763], ["C", 0.1667, 0.1667, 0.4763], ["C", 0.3333, 0.5, 0.4763], ["C", 0.5, 0.8333, 0.4763], ["C", 0.5, 0.3333, 0.4763], ["C", 0.6667, 0.6667, 0.4763], ["C", 0.8333, 0.0, 0.4763], ["C", 0.6667, 0.1667, 0.4763], ["C", 0.8333, 0.5, 0.4763], ["C", 0.0, 0.8333, 0.4763], ["C", 0.0, 0.3333, 0.4763], ["Si", 0.1667, 0.6667, 0.4349], ["Si", 0.3333, 0.0, 0.4349], ["Si", 0.1667, 0.1667, 0.4349], ["Si", 0.3333, 0.5, 0.4349], ["Si", 0.5, 0.8333, 0.4349], ["Si", 0.5, 0.3333, 0.4349], ["Si", 0.6667, 0.6667, 0.4349], ["Si", 0.8333, 0.0, 0.4349], ["Si", 0.6667, 0.1667, 0.4349], ["Si", 0.8333, 0.5, 0.4349], ["Si", 0.0, 0.8333, 0.4349], ["Si", 0.0, 0.3333, 0.4349], ["C", 1.0, 0.5, 0.4213], ["C", 0.1667, 0.8333, 0.4213], ["C", 0.0, 0.0, 0.4213], ["C", 0.1667, 0.3333, 0.4213], ["C", 0.3333, 0.6667, 0.4213], ["C", 0.3333, 0.1667, 0.4213], ["C", 0.5, 0.5, 0.4213], ["C", 0.6667, 0.8333, 0.4213], ["C", 0.5, 1.0, 0.4213], ["C", 0.6667, 0.3333, 0.4213], ["C", 0.8333, 0.6667, 0.4213], ["C", 0.8333, 0.1667, 0.4213], ["Si", 1.0, 0.5, 0.3798], ["Si", 0.1667, 0.8333, 0.3798], ["Si", 0.0, 0.0, 0.3798], ["Si", 0.1667, 0.3333, 0.3798], ["Si", 0.3333, 0.6667, 0.3798], ["Si", 0.3333, 0.1667, 0.3798], ["Si", 0.5, 0.5, 0.3798], ["Si", 0.6667, 0.8333, 0.3798], ["Si", 0.5, 1.0, 0.3798], ["Si", 0.6667, 0.3333, 0.3798], ["Si", 0.8333, 0.6667, 0.3798], ["Si", 0.8333, 0.1667, 0.3798], ["C", 0.1667, 0.6667, 0.3659], ["C", 0.3333, 0.0, 0.3659], ["C", 0.1667, 0.1667, 0.3659], ["C", 0.3333, 0.5, 0.3659], ["C", 0.5, 0.8333, 0.3659], ["C", 0.5, 0.3333, 0.3659], ["C", 0.6667, 0.6667, 0.3659], ["C", 0.8333, 0.0, 0.3659], ["C", 0.6667, 0.1667, 0.3659], ["C", 0.8333, 0.5, 0.3659], ["C", 0.0, 0.8333, 0.3659], ["C", 0.0, 0.3333, 0.3659], ["H", 0.1667, 0.6667, 0.3425], ["H", 0.3333, 0.0, 0.3425], ["H", 0.1667, 0.1667, 0.3425], ["H", 0.3333, 0.5, 0.3425], ["H", 0.5, 0.8333, 0.3425], ["H", 0.5, 0.3333, 0.3425], ["H", 0.6667, 0.6667, 0.3425], ["H", 0.8333, 0.0, 0.3425], ["H", 0.6667, 0.1667, 0.3425], ["H", 0.8333, 0.5, 0.3425], ["H", 0.0, 0.8333, 0.3425], ["H", 0.0, 0.3333, 0.3425], ["Si", 0.0008, 0.5039, 0.9994], ["Si", 0.1615, 0.8329, 0.0001], ["Si", 0.9853, 0.0011, 0.9957], ["Si", 0.1624, 0.334, 0.001], ["Si", 0.3334, 0.6647, 0.9997], ["Si", 0.3264, 0.1636, 0.001], ["Si", 0.4995, 0.4965, 0.0028], ["Si", 0.6595, 0.8279, 0.0017], ["Si", 0.4916, 0.9975, 0.9956], ["Si", 0.6629, 0.3309, 0.0012], ["Si", 0.8314, 0.6635, 0.9984], ["Si", 0.8288, 0.1675, 0.9995], ["C", 0.1672, 0.668, 0.0137], ["C", 0.3302, 0.9978, 0.0134], ["C", 0.1572, 0.1633, 0.0122], ["C", 0.3318, 0.4984, 0.0147], ["C", 0.495, 0.8346, 0.0129], ["C", 0.4952, 0.3285, 0.0149], ["C", 0.6676, 0.6652, 0.0149], ["C", 0.8262, 0.9993, 0.0133], ["C", 0.6597, 0.162, 0.0121], ["C", 0.8323, 0.4992, 0.0137], ["C", 0.9934, 0.8353, 0.0115], ["C", 0.9954, 0.3342, 0.0137], ["Si", 0.1672, 0.667, 0.055], ["Si", 0.3335, 0.9991, 0.0548], ["Si", 0.1641, 0.1652, 0.0546], ["Si", 0.333, 0.4999, 0.0556], ["Si", 0.4985, 0.8342, 0.0547], ["Si", 0.4991, 0.3324, 0.0558], ["Si", 0.6679, 0.6668, 0.0557], ["Si", 0.8328, 1.0, 0.0549], ["Si", 0.6648, 0.165, 0.0545], ["Si", 0.8337, 0.5003, 0.0551], ["Si", 0.9982, 0.8341, 0.0542], ["Si", 0.9989, 0.3338, 0.0551], ["C", 0.1667, 0.5, 0.0688], ["C", 0.3333, 0.8333, 0.0688], ["C", 0.1667, 1.0, 0.0688], ["C", 0.3333, 0.3333, 0.0688], ["C", 0.5, 0.6667, 0.0688], ["C", 0.5, 0.1667, 0.0688], ["C", 0.6667, 0.5, 0.0688], ["C", 0.8333, 0.8333, 0.0688], ["C", 0.6667, 1.0, 0.0688], ["C", 0.8333, 0.3333, 0.0688], ["C", 0.0, 0.6667, 0.0688], ["C", 0.0, 0.1667, 0.0688], ["Si", 0.1667, 0.5, 0.1103], ["Si", 0.3333, 0.8333, 0.1103], ["Si", 0.1667, 1.0, 0.1103], ["Si", 0.3333, 0.3333, 0.1103], ["Si", 0.5, 0.6667, 0.1103], ["Si", 0.5, 0.1667, 0.1103], ["Si", 0.6667, 0.5, 0.1103], ["Si", 0.8333, 0.8333, 0.1103], ["Si", 0.6667, 1.0, 0.1103], ["Si", 0.8333, 0.3333, 0.1103], ["Si", 0.0, 0.6667, 0.1103], ["Si", 0.0, 0.1667, 0.1103], ["C", 0.1667, 0.6667, 0.1242], ["C", 0.3333, 0.0, 0.1242], ["C", 0.1667, 0.1667, 0.1242], ["C", 0.3333, 0.5, 0.1242], ["C", 0.5, 0.8333, 0.1242], ["C", 0.5, 0.3333, 0.1242], ["C", 0.6667, 0.6667, 0.1242], ["C", 0.8333, 0.0, 0.1242], ["C", 0.6667, 0.1667, 0.1242], ["C", 0.8333, 0.5, 0.1242], ["C", 0.0, 0.8333, 0.1242], ["C", 0.0, 0.3333, 0.1242], ["Si", 0.1667, 0.6667, 0.1655], ["Si", 0.3333, 0.0, 0.1655], ["Si", 0.1667, 0.1667, 0.1655], ["Si", 0.3333, 0.5, 0.1655], ["Si", 0.5, 0.8333, 0.1655], ["Si", 0.5, 0.3333, 0.1655], ["Si", 0.6667, 0.6667, 0.1655], ["Si", 0.8333, 0.0, 0.1655], ["Si", 0.6667, 0.1667, 0.1655], ["Si", 0.8333, 0.5, 0.1655], ["Si", 0.0, 0.8333, 0.1655], ["Si", 0.0, 0.3333, 0.1655], ["C", 1.0, 0.5, 0.1792], ["C", 0.1667, 0.8333, 0.1792], ["C", 0.0, 0.0, 0.1792], ["C", 0.1667, 0.3333, 0.1792], ["C", 0.3333, 0.6667, 0.1792], ["C", 0.3333, 0.1667, 0.1792], ["C", 0.5, 0.5, 0.1792], ["C", 0.6667, 0.8333, 0.1792], ["C", 0.5, 1.0, 0.1792], ["C", 0.6667, 0.3333, 0.1792], ["C", 0.8333, 0.6667, 0.1792], ["C", 0.8333, 0.1667, 0.1792], ["Si", 1.0, 0.5, 0.2207], ["Si", 0.1667, 0.8333, 0.2207], ["Si", 0.0, 0.0, 0.2207], ["Si", 0.1667, 0.3333, 0.2207], ["Si", 0.3333, 0.6667, 0.2207], ["Si", 0.3333, 0.1667, 0.2207], ["Si", 0.5, 0.5, 0.2207], ["Si", 0.6667, 0.8333, 0.2207], ["Si", 0.5, 1.0, 0.2207], ["Si", 0.6667, 0.3333, 0.2207], ["Si", 0.8333, 0.6667, 0.2207], ["Si", 0.8333, 0.1667, 0.2207], ["C", 0.1667, 0.6667, 0.2345], ["C", 0.3333, 0.0, 0.2345], ["C", 0.1667, 0.1667, 0.2345], ["C", 0.3333, 0.5, 0.2345], ["C", 0.5, 0.8333, 0.2345], ["C", 0.5, 0.3333, 0.2345], ["C", 0.6667, 0.6667, 0.2345], ["C", 0.8333, 0.0, 0.2345], ["C", 0.6667, 0.1667, 0.2345], ["C", 0.8333, 0.5, 0.2345], ["C", 0.0, 0.8333, 0.2345], ["C", 0.0, 0.3333, 0.2345], ["H", 0.1667, 0.6667, 0.2579], ["H", 0.3333, 0.0, 0.2579], ["H", 0.1667, 0.1667, 0.2579], ["H", 0.3333, 0.5, 0.2579], ["H", 0.5, 0.8333, 0.2579], ["H", 0.5, 0.3333, 0.2579], ["H", 0.6667, 0.6667, 0.2579], ["H", 0.8333, 0.0, 0.2579], ["H", 0.6667, 0.1667, 0.2579], ["H", 0.8333, 0.5, 0.2579], ["H", 0.0, 0.8333, 0.2579], ["H", 0.0, 0.3333, 0.2579], ["O", 0.9776, 0.1859, 0.9133], ["N", 0.4323, 0.0919, 0.7993], ["O", 0.0501, 0.7805, 0.7421], ["N", 0.6105, 0.1974, 0.6939], ["O", 0.9561, 0.5618, 0.8576], ["N", 0.039, 0.6822, 0.688], ["Si", 0.6611, 0.3161, 0.6673], ["N", 0.034, 0.5338, 0.9615], ["N", 0.1651, 0.4821, 0.9137], ["N", 0.8341, 0.6822, 0.6434], ["Al", 0.2186, 0.6648, 0.9014], ["O", 0.0511, 0.5047, 0.8137], ["O", 0.4037, 0.2249, 0.8564], ["N", 0.3212, 0.5403, 0.6831], ["Si", 0.6103, 0.5578, 0.8953], ["Si", 0.5702, 0.8724, 0.7483], ["Si", 0.4077, 0.9166, 0.8015], ["O", 0.7473, 0.102, 0.8543], ["Si", 0.5084, 0.6485, 0.9514], ["N", 0.3747, 0.6855, 0.6334], ["N", 0.8902, 0.0577, 0.6902], ["N", 0.46, 0.9969, 0.9562], ["Al", 0.3705, 0.5527, 0.7582], ["N", 0.0718, 0.5182, 0.6425], ["N", 0.4816, 0.8892, 0.8329], ["Si", 0.0889, 0.5166, 0.848], ["O", 0.2894, 0.9319, 0.8616], ["Si", 0.5975, 0.8235, 0.8998], ["N", 0.5692, 0.6676, 0.9159], ["O", 0.0565, 0.2307, 0.789], ["N", 0.8343, 0.6361, 0.9592], ["N", 0.5236, 0.508, 0.9655], ["Al", 0.523, 0.2517, 0.8236], ["O", 0.6335, 0.8004, 0.9666], ["O", 0.6178, 0.6814, 0.689], ["N", 0.0459, 0.4157, 0.6998], ["O", 0.4977, 0.493, 0.8686], ["Si", 0.1362, 0.841, 0.7075], ["N", 0.0539, 0.7016, 0.9086], ["N", 0.215, 0.7891, 0.7923], ["O", 0.236, 0.2925, 0.888], ["Si", 0.0116, 0.6774, 0.9459], ["Si", 0.6979, 0.1897, 0.8747], ["O", 0.511, 0.5249, 0.7651], ["O", 0.1521, 0.3475, 0.9654], ["Si", 0.7909, 0.4489, 0.8708], ["O", 0.2095, 0.3754, 0.6351], ["N", 0.5533, 0.3933, 0.6818], ["Al", 0.6517, 0.5869, 0.6632], ["Si", 0.2436, 0.5346, 0.6492], ["O", 0.7995, 0.8871, 0.8166], ["N", 0.8067, 0.6611, 0.7766], ["O", 0.0431, 0.0877, 0.8406], ["N", 0.1522, 0.8372, 0.9621], ["Si", 0.0178, 0.3915, 0.7372], ["Si", 0.3646, 0.8334, 0.8611], ["O", 0.2408, 0.9996, 0.7567], ["N", 0.6774, 0.8794, 0.6384], ["N", 0.1502, 0.8516, 0.6381], ["O", 0.6504, 0.3069, 0.6332], ["Si", 0.2945, 0.0, 0.9485], ["Si", 0.1468, 0.2294, 0.7608], ["Si", 0.1974, 0.3919, 0.7016], ["Al", 0.3705, 0.0852, 0.8833], ["Si", 0.1272, 0.8635, 0.7747], ["Al", 0.8946, 0.5952, 0.7495], ["N", 0.3426, 0.1708, 0.6409], ["O", 0.4917, 0.4797, 0.638], ["Al", 0.8158, 0.834, 0.7779], ["O", 0.6017, 0.4343, 0.9178], ["N", 0.0236, 0.5267, 0.7574], ["N", 0.3416, 0.6368, 0.9612], ["O", 0.2863, 0.5839, 0.7867], ["N", 0.1929, 0.3907, 0.7405], ["Al", 0.0976, 0.2618, 0.8269], ["O", 0.9722, 0.0123, 0.637], ["O", 0.8282, 0.169, 0.9635], ["N", 0.711, 0.4587, 0.7389], ["O", 0.5682, 0.9989, 0.7297], ["N", 0.776, 0.5956, 0.8806], ["Al", 0.3213, 0.9913, 0.6559], ["Si", 0.8701, 0.0692, 0.7294], ["Si", 0.9625, 0.7062, 0.878], ["N", 0.0517, 0.9186, 0.6882], ["O", 0.3147, 0.144, 0.9656], ["O", 0.6574, 0.3416, 0.9656], ["Si", 0.8667, 0.0821, 0.9387], ["O", 0.2728, 0.0267, 0.9152], ["Si", 0.476, 0.6889, 0.6981], ["N", 0.2211, 0.2527, 0.6872], ["O", 0.8831, 0.2241, 0.7405], ["N", 0.3146, 0.9504, 0.6978], ["O", 0.8153, 0.3402, 0.892], ["Si", 0.6602, 0.4818, 0.951], ["O", 0.9483, 0.011, 0.9597], ["O", 0.8423, 0.1666, 0.6369], ["O", 0.987, 0.8284, 0.8539], ["O", 0.597, 0.3877, 0.7981], ["O", 0.287, 0.3594, 0.8302], ["N", 0.0519, 0.3508, 0.8588], ["Si", 0.9674, 0.9281, 0.8293], ["Si", 0.1471, 0.6019, 0.7862], ["Si", 0.9976, 0.5124, 0.6765], ["N", 0.7528, 0.9231, 0.7508], ["Si", 0.4768, 0.062, 0.714], ["O", 0.6768, 0.3091, 0.8496], ["Si", 0.8387, 0.0258, 0.6535], ["O", 0.6619, 0.8199, 0.8685], ["N", 0.4756, 0.9844, 0.6373], ["Si", 0.5377, 0.9976, 0.9225], ["Si", 0.0024, 0.7829, 0.6608], ["O", 0.8241, 0.4369, 0.6748], ["N", 0.6935, 0.9796, 0.921], ["Si", 0.3775, 0.1486, 0.7685], ["N", 0.2337, 0.6585, 0.8618], ["Al", 0.6708, 0.9266, 0.8389], ["Si", 0.5936, 0.3293, 0.7169], ["Si", 0.3487, 0.3466, 0.8607], ["Si", 0.1003, 0.3247, 0.8937], ["N", 0.4553, 0.7078, 0.7338], ["Si", 0.3767, 0.313, 0.6626], ["N", 0.4299, 0.8298, 0.8995], ["O", 0.4923, 0.8337, 0.6827], ["Si", 0.6461, 0.5042, 0.7712], ["N", 0.4684, 0.1912, 0.7368], ["N", 0.0456, 0.0964, 0.7351], ["O", 0.5109, 0.8873, 0.7798], ["N", 0.5499, 0.1174, 0.8959], ["Si", 0.5068, 0.8509, 0.6479], ["O", 0.0234, 0.9094, 0.795], ["Si", 0.1685, 0.4939, 0.95], ["Si", 0.0661, 0.0802, 0.697], ["O", 0.2965, 0.2429, 0.7731]]}, "structure_after_r2scan": {"lattice_angstrom": [[9.228, 5.328, 0.0], [-9.228, 5.328, 0.0], [0.0, 0.0, 45.642]], "sites_fractional": [["Si", 0.017, 0.5052, 0.6044], ["Si", 0.1645, 0.836, 0.6011], ["Si", 0.9989, 0.0029, 0.6008], ["Si", 0.1738, 0.3377, 0.5993], ["Si", 0.3448, 0.6751, 0.5967], ["Si", 0.337, 0.1675, 0.6025], ["Si", 0.4991, 0.4973, 0.6003], ["Si", 0.6735, 0.8429, 0.6004], ["Si", 0.4979, 0.0013, 0.6002], ["Si", 0.6691, 0.3316, 0.5985], ["Si", 0.8356, 0.6697, 0.6043], ["Si", 0.8369, 0.1691, 0.6005], ["C", 0.1716, 0.671, 0.587], ["C", 0.3326, 0.0022, 0.5867], ["C", 0.1698, 0.1681, 0.5881], ["C", 0.3379, 0.502, 0.585], ["C", 0.5083, 0.8411, 0.5848], ["C", 0.502, 0.3341, 0.5865], ["C", 0.6679, 0.668, 0.5892], ["C", 0.8376, 0.0046, 0.5855], ["C", 0.6694, 0.1663, 0.5863], ["C", 0.8416, 0.5035, 0.5901], ["C", 0.9971, 0.8342, 0.5874], ["C", 0.0046, 0.3365, 0.5878], ["Si", 0.1665, 0.667, 0.5456], ["Si", 0.3329, 0.0005, 0.5456], ["Si", 0.1671, 0.1663, 0.5458], ["Si", 0.3344, 0.4999, 0.5444], ["Si", 0.5019, 0.8352, 0.5445], ["Si", 0.4994, 0.3328, 0.5453], ["Si", 0.6669, 0.6667, 0.5462], ["Si", 0.8337, 0.0006, 0.5449], ["Si", 0.6669, 0.1656, 0.5452], ["Si", 0.8362, 0.5014, 0.5466], ["Si", 0.9987, 0.833, 0.5459], ["Si", 0.0005, 0.3342, 0.5458], ["C", 0.1667, 0.5, 0.5316], ["C", 0.3333, 0.8333, 0.5316], ["C", 0.1667, 1.0, 0.5316], ["C", 0.3333, 0.3333, 0.5316], ["C", 0.5, 0.6667, 0.5316], ["C", 0.5, 0.1667, 0.5316], ["C", 0.6667, 0.5, 0.5316], ["C", 0.8333, 0.8333, 0.5316], ["C", 0.6667, 1.0, 0.5316], ["C", 0.8333, 0.3333, 0.5316], ["C", 0.0, 0.6667, 0.5316], ["C", 0.0, 0.1667, 0.5316], ["Si", 0.1667, 0.5, 0.4901], ["Si", 0.3333, 0.8333, 0.4901], ["Si", 0.1667, 1.0, 0.4901], ["Si", 0.3333, 0.3333, 0.4901], ["Si", 0.5, 0.6667, 0.4901], ["Si", 0.5, 0.1667, 0.4901], ["Si", 0.6667, 0.5, 0.4901], ["Si", 0.8333, 0.8333, 0.4901], ["Si", 0.6667, 1.0, 0.4901], ["Si", 0.8333, 0.3333, 0.4901], ["Si", 0.0, 0.6667, 0.4901], ["Si", 0.0, 0.1667, 0.4901], ["C", 0.1667, 0.6667, 0.4763], ["C", 0.3333, 0.0, 0.4763], ["C", 0.1667, 0.1667, 0.4763], ["C", 0.3333, 0.5, 0.4763], ["C", 0.5, 0.8333, 0.4763], ["C", 0.5, 0.3333, 0.4763], ["C", 0.6667, 0.6667, 0.4763], ["C", 0.8333, 0.0, 0.4763], ["C", 0.6667, 0.1667, 0.4763], ["C", 0.8333, 0.5, 0.4763], ["C", 0.0, 0.8333, 0.4763], ["C", 0.0, 0.3333, 0.4763], ["Si", 0.1667, 0.6667, 0.4349], ["Si", 0.3333, 0.0, 0.4349], ["Si", 0.1667, 0.1667, 0.4349], ["Si", 0.3333, 0.5, 0.4349], ["Si", 0.5, 0.8333, 0.4349], ["Si", 0.5, 0.3333, 0.4349], ["Si", 0.6667, 0.6667, 0.4349], ["Si", 0.8333, 0.0, 0.4349], ["Si", 0.6667, 0.1667, 0.4349], ["Si", 0.8333, 0.5, 0.4349], ["Si", 0.0, 0.8333, 0.4349], ["Si", 0.0, 0.3333, 0.4349], ["C", 1.0, 0.5, 0.4213], ["C", 0.1667, 0.8333, 0.4213], ["C", 0.0, 0.0, 0.4213], ["C", 0.1667, 0.3333, 0.4213], ["C", 0.3333, 0.6667, 0.4213], ["C", 0.3333, 0.1667, 0.4213], ["C", 0.5, 0.5, 0.4213], ["C", 0.6667, 0.8333, 0.4213], ["C", 0.5, 1.0, 0.4213], ["C", 0.6667, 0.3333, 0.4213], ["C", 0.8333, 0.6667, 0.4213], ["C", 0.8333, 0.1667, 0.4213], ["Si", 1.0, 0.5, 0.3798], ["Si", 0.1667, 0.8333, 0.3798], ["Si", 0.0, 0.0, 0.3798], ["Si", 0.1667, 0.3333, 0.3798], ["Si", 0.3333, 0.6667, 0.3798], ["Si", 0.3333, 0.1667, 0.3798], ["Si", 0.5, 0.5, 0.3798], ["Si", 0.6667, 0.8333, 0.3798], ["Si", 0.5, 1.0, 0.3798], ["Si", 0.6667, 0.3333, 0.3798], ["Si", 0.8333, 0.6667, 0.3798], ["Si", 0.8333, 0.1667, 0.3798], ["C", 0.1667, 0.6667, 0.3659], ["C", 0.3333, 0.0, 0.3659], ["C", 0.1667, 0.1667, 0.3659], ["C", 0.3333, 0.5, 0.3659], ["C", 0.5, 0.8333, 0.3659], ["C", 0.5, 0.3333, 0.3659], ["C", 0.6667, 0.6667, 0.3659], ["C", 0.8333, 0.0, 0.3659], ["C", 0.6667, 0.1667, 0.3659], ["C", 0.8333, 0.5, 0.3659], ["C", 0.0, 0.8333, 0.3659], ["C", 0.0, 0.3333, 0.3659], ["H", 0.1667, 0.6667, 0.3425], ["H", 0.3333, 0.0, 0.3425], ["H", 0.1667, 0.1667, 0.3425], ["H", 0.3333, 0.5, 0.3425], ["H", 0.5, 0.8333, 0.3425], ["H", 0.5, 0.3333, 0.3425], ["H", 0.6667, 0.6667, 0.3425], ["H", 0.8333, 0.0, 0.3425], ["H", 0.6667, 0.1667, 0.3425], ["H", 0.8333, 0.5, 0.3425], ["H", 0.0, 0.8333, 0.3425], ["H", 0.0, 0.3333, 0.3425], ["Si", 0.0013, 0.5014, 0.9994], ["Si", 0.162, 0.8311, 1.0], ["Si", 0.9864, 0.9992, 0.9961], ["Si", 0.1628, 0.3316, 0.0013], ["Si", 0.3341, 0.6625, 0.9995], ["Si", 0.3265, 0.1615, 0.0009], ["Si", 0.4999, 0.4944, 0.0027], ["Si", 0.6597, 0.8261, 0.0016], ["Si", 0.4927, 0.9962, 0.9959], ["Si", 0.6634, 0.3291, 0.0013], ["Si", 0.8321, 0.6616, 0.9984], ["Si", 0.8296, 0.1656, 0.9995], ["C", 0.1676, 0.6665, 0.0137], ["C", 0.3305, 0.9963, 0.0134], ["C", 0.1584, 0.1619, 0.0124], ["C", 0.3322, 0.4966, 0.0147], ["C", 0.4956, 0.833, 0.0129], ["C", 0.4953, 0.3264, 0.0148], ["C", 0.6682, 0.6641, 0.0149], ["C", 0.8263, 0.9972, 0.0132], ["C", 0.661, 0.161, 0.0121], ["C", 0.8327, 0.4975, 0.0137], ["C", 0.9943, 0.8338, 0.0116], ["C", 0.9957, 0.3321, 0.0138], ["Si", 0.1675, 0.6669, 0.055], ["Si", 0.3335, 0.9988, 0.0548], ["Si", 0.1643, 0.1651, 0.0546], ["Si", 0.3331, 0.4995, 0.0556], ["Si", 0.4984, 0.8338, 0.0547], ["Si", 0.4989, 0.3319, 0.0557], ["Si", 0.6682, 0.6665, 0.0556], ["Si", 0.8325, 0.9994, 0.0548], ["Si", 0.665, 0.1647, 0.0545], ["Si", 0.8338, 0.4999, 0.055], ["Si", 0.9981, 0.8337, 0.0542], ["Si", 0.9988, 0.3334, 0.0551], ["C", 0.1667, 0.5, 0.0688], ["C", 0.3333, 0.8333, 0.0688], ["C", 0.1667, 1.0, 0.0688], ["C", 0.3333, 0.3333, 0.0688], ["C", 0.5, 0.6667, 0.0688], ["C", 0.5, 0.1667, 0.0688], ["C", 0.6667, 0.5, 0.0688], ["C", 0.8333, 0.8333, 0.0688], ["C", 0.6667, 1.0, 0.0688], ["C", 0.8333, 0.3333, 0.0688], ["C", 0.0, 0.6667, 0.0688], ["C", 0.0, 0.1667, 0.0688], ["Si", 0.1667, 0.5, 0.1103], ["Si", 0.3333, 0.8333, 0.1103], ["Si", 0.1667, 1.0, 0.1103], ["Si", 0.3333, 0.3333, 0.1103], ["Si", 0.5, 0.6667, 0.1103], ["Si", 0.5, 0.1667, 0.1103], ["Si", 0.6667, 0.5, 0.1103], ["Si", 0.8333, 0.8333, 0.1103], ["Si", 0.6667, 1.0, 0.1103], ["Si", 0.8333, 0.3333, 0.1103], ["Si", 0.0, 0.6667, 0.1103], ["Si", 0.0, 0.1667, 0.1103], ["C", 0.1667, 0.6667, 0.1242], ["C", 0.3333, 0.0, 0.1242], ["C", 0.1667, 0.1667, 0.1242], ["C", 0.3333, 0.5, 0.1242], ["C", 0.5, 0.8333, 0.1242], ["C", 0.5, 0.3333, 0.1242], ["C", 0.6667, 0.6667, 0.1242], ["C", 0.8333, 0.0, 0.1242], ["C", 0.6667, 0.1667, 0.1242], ["C", 0.8333, 0.5, 0.1242], ["C", 0.0, 0.8333, 0.1242], ["C", 0.0, 0.3333, 0.1242], ["Si", 0.1667, 0.6667, 0.1655], ["Si", 0.3333, 0.0, 0.1655], ["Si", 0.1667, 0.1667, 0.1655], ["Si", 0.3333, 0.5, 0.1655], ["Si", 0.5, 0.8333, 0.1655], ["Si", 0.5, 0.3333, 0.1655], ["Si", 0.6667, 0.6667, 0.1655], ["Si", 0.8333, 0.0, 0.1655], ["Si", 0.6667, 0.1667, 0.1655], ["Si", 0.8333, 0.5, 0.1655], ["Si", 0.0, 0.8333, 0.1655], ["Si", 0.0, 0.3333, 0.1655], ["C", 1.0, 0.5, 0.1792], ["C", 0.1667, 0.8333, 0.1792], ["C", 0.0, 0.0, 0.1792], ["C", 0.1667, 0.3333, 0.1792], ["C", 0.3333, 0.6667, 0.1792], ["C", 0.3333, 0.1667, 0.1792], ["C", 0.5, 0.5, 0.1792], ["C", 0.6667, 0.8333, 0.1792], ["C", 0.5, 1.0, 0.1792], ["C", 0.6667, 0.3333, 0.1792], ["C", 0.8333, 0.6667, 0.1792], ["C", 0.8333, 0.1667, 0.1792], ["Si", 1.0, 0.5, 0.2207], ["Si", 0.1667, 0.8333, 0.2207], ["Si", 0.0, 0.0, 0.2207], ["Si", 0.1667, 0.3333, 0.2207], ["Si", 0.3333, 0.6667, 0.2207], ["Si", 0.3333, 0.1667, 0.2207], ["Si", 0.5, 0.5, 0.2207], ["Si", 0.6667, 0.8333, 0.2207], ["Si", 0.5, 1.0, 0.2207], ["Si", 0.6667, 0.3333, 0.2207], ["Si", 0.8333, 0.6667, 0.2207], ["Si", 0.8333, 0.1667, 0.2207], ["C", 0.1667, 0.6667, 0.2345], ["C", 0.3333, 0.0, 0.2345], ["C", 0.1667, 0.1667, 0.2345], ["C", 0.3333, 0.5, 0.2345], ["C", 0.5, 0.8333, 0.2345], ["C", 0.5, 0.3333, 0.2345], ["C", 0.6667, 0.6667, 0.2345], ["C", 0.8333, 0.0, 0.2345], ["C", 0.6667, 0.1667, 0.2345], ["C", 0.8333, 0.5, 0.2345], ["C", 0.0, 0.8333, 0.2345], ["C", 0.0, 0.3333, 0.2345], ["H", 0.1667, 0.6667, 0.2579], ["H", 0.3333, 0.0, 0.2579], ["H", 0.1667, 0.1667, 0.2579], ["H", 0.3333, 0.5, 0.2579], ["H", 0.5, 0.8333, 0.2579], ["H", 0.5, 0.3333, 0.2579], ["H", 0.6667, 0.6667, 0.2579], ["H", 0.8333, 0.0, 0.2579], ["H", 0.6667, 0.1667, 0.2579], ["H", 0.8333, 0.5, 0.2579], ["H", 0.0, 0.8333, 0.2579], ["H", 0.0, 0.3333, 0.2579], ["O", 0.9814, 0.1796, 0.9135], ["N", 0.4355, 0.0818, 0.7993], ["O", 0.0525, 0.7716, 0.7423], ["N", 0.609, 0.1874, 0.6937], ["O", 0.958, 0.5529, 0.8574], ["N", 0.0386, 0.6745, 0.6878], ["Si", 0.6619, 0.3081, 0.6674], ["N", 0.0359, 0.5302, 0.9614], ["N", 0.168, 0.475, 0.9136], ["N", 0.834, 0.6759, 0.6432], ["Al", 0.2206, 0.6578, 0.9015], ["O", 0.0558, 0.4962, 0.8138], ["O", 0.4062, 0.2172, 0.856], ["N", 0.3242, 0.532, 0.6829], ["Si", 0.6136, 0.5522, 0.8952], ["Si", 0.5704, 0.8638, 0.7484], ["Si", 0.4119, 0.907, 0.8017], ["O", 0.752, 0.0967, 0.8539], ["Si", 0.5094, 0.6441, 0.9511], ["N", 0.3755, 0.6802, 0.6335], ["N", 0.892, 0.0518, 0.6899], ["N", 0.4608, 0.9934, 0.9562], ["Al", 0.3721, 0.5424, 0.7578], ["N", 0.0727, 0.5131, 0.6425], ["N", 0.4851, 0.8796, 0.8332], ["Si", 0.092, 0.5077, 0.848], ["O", 0.2942, 0.9254, 0.8614], ["Si", 0.6024, 0.819, 0.8997], ["N", 0.5736, 0.6629, 0.9158], ["O", 0.057, 0.2226, 0.789], ["N", 0.8362, 0.6321, 0.9589], ["N", 0.5256, 0.5048, 0.9654], ["Al", 0.525, 0.2429, 0.8232], ["O", 0.6326, 0.7962, 0.9665], ["O", 0.6204, 0.6736, 0.6896], ["N", 0.0498, 0.4107, 0.6999], ["O", 0.5011, 0.4852, 0.8686], ["Si", 0.1353, 0.8329, 0.7074], ["N", 0.057, 0.6946, 0.9085], ["N", 0.22, 0.7796, 0.7921], ["O", 0.2394, 0.2848, 0.8879], ["Si", 0.0139, 0.6731, 0.9458], ["Si", 0.7009, 0.1818, 0.8746], ["O", 0.5099, 0.5084, 0.7625], ["O", 0.1528, 0.3438, 0.9657], ["Si", 0.7928, 0.4406, 0.8707], ["O", 0.2093, 0.3705, 0.6349], ["N", 0.5544, 0.3854, 0.682], ["Al", 0.6529, 0.5796, 0.6634], ["Si", 0.2446, 0.5289, 0.6493], ["O", 0.8038, 0.8811, 0.8162], ["N", 0.8059, 0.6515, 0.7765], ["O", 0.0501, 0.0796, 0.8401], ["N", 0.153, 0.8341, 0.9619], ["Si", 0.0203, 0.3828, 0.7372], ["Si", 0.3678, 0.8255, 0.8612], ["O", 0.2463, 0.9896, 0.7566], ["N", 0.6778, 0.8762, 0.6383], ["N", 0.1495, 0.8469, 0.6379], ["O", 0.651, 0.3039, 0.6333], ["Si", 0.2959, 0.9963, 0.9484], ["Si", 0.1472, 0.2195, 0.761], ["Si", 0.1994, 0.384, 0.7015], ["Al", 0.3732, 0.0784, 0.883], ["Si", 0.1324, 0.8546, 0.7747], ["Al", 0.8977, 0.5865, 0.75], ["N", 0.3441, 0.1657, 0.6408], ["O", 0.4937, 0.4745, 0.638], ["Al", 0.8168, 0.8255, 0.7774], ["O", 0.6033, 0.4284, 0.9179], ["N", 0.0275, 0.5184, 0.7576], ["N", 0.3425, 0.6323, 0.9609], ["O", 0.2905, 0.5734, 0.7867], ["N", 0.1946, 0.381, 0.7404], ["Al", 0.1006, 0.2537, 0.8268], ["O", 0.972, 0.007, 0.6368], ["O", 0.8299, 0.1656, 0.9635], ["N", 0.7167, 0.4497, 0.7386], ["O", 0.5612, 0.9886, 0.7307], ["N", 0.7789, 0.5878, 0.8805], ["Al", 0.321, 0.9856, 0.6557], ["Si", 0.8714, 0.0608, 0.7291], ["Si", 0.9656, 0.6982, 0.8778], ["N", 0.0501, 0.9099, 0.6884], ["O", 0.3127, 0.1389, 0.9655], ["O", 0.658, 0.3383, 0.9657], ["Si", 0.8693, 0.0782, 0.939], ["O", 0.2769, 0.0227, 0.915], ["Si", 0.478, 0.681, 0.6982], ["N", 0.2232, 0.2453, 0.687], ["O", 0.8843, 0.2158, 0.7402], ["N", 0.3134, 0.9437, 0.6974], ["O", 0.8188, 0.3327, 0.8917], ["Si", 0.6619, 0.4785, 0.951], ["O", 0.9496, 0.0068, 0.96], ["O", 0.8437, 0.1626, 0.6368], ["O", 0.9885, 0.819, 0.8534], ["O", 0.594, 0.3749, 0.7969], ["O", 0.29, 0.3528, 0.8301], ["N", 0.0552, 0.3423, 0.8589], ["Si", 0.9709, 0.92, 0.8287], ["Si", 0.152, 0.5925, 0.7862], ["Si", 0.999, 0.5051, 0.6765], ["N", 0.7531, 0.9141, 0.7502], ["Si", 0.4744, 0.0539, 0.7141], ["O", 0.679, 0.3027, 0.8493], ["Si", 0.8393, 0.0211, 0.6532], ["O", 0.6693, 0.8165, 0.8687], ["N", 0.4742, 0.9771, 0.6374], ["Si", 0.5394, 0.9918, 0.9225], ["Si", 0.0024, 0.7761, 0.6606], ["O", 0.8252, 0.4261, 0.6752], ["N", 0.6966, 0.9754, 0.921], ["Si", 0.38, 0.1401, 0.7688], ["N", 0.2358, 0.6511, 0.8618], ["Al", 0.6748, 0.9202, 0.8388], ["Si", 0.5959, 0.3214, 0.717], ["Si", 0.3519, 0.339, 0.8605], ["Si", 0.1039, 0.3175, 0.8937], ["N", 0.4543, 0.6993, 0.7338], ["Si", 0.3794, 0.307, 0.6627], ["N", 0.4337, 0.8228, 0.8997], ["O", 0.4938, 0.8257, 0.6829], ["Si", 0.6473, 0.4939, 0.7704], ["N", 0.4688, 0.1852, 0.7368], ["N", 0.0464, 0.0879, 0.735], ["O", 0.516, 0.8754, 0.7806], ["N", 0.5526, 0.1107, 0.8956], ["Si", 0.507, 0.8448, 0.6481], ["O", 0.0263, 0.899, 0.7946], ["Si", 0.1697, 0.489, 0.9499], ["Si", 0.0672, 0.0731, 0.6968], ["O", 0.294, 0.2291, 0.7738]]}, "definitions": "The barrier for holes is the channel's valence edge less the insulator's, and that for electrons is the insulator's conduction edge less the channel's. By our own rule, the glass's valence edge passes over one filled level for every 20 anions, which in oxides usually puts it 0.2 to 0.7 eV under the highest, and with nitrogen can put it further. Its conduction edge passes over up to as many empty levels that are spread over fewer than ten atoms.", "run_times": ["r²SCAN and HSE06 on the channel's crystal (8 atoms): 8 s on 16 vCPUs (Intel Xeon).", "melt, quench and vibrations of the glass with PET-MAD, 6 runs (126 atoms): 1,090 to 1,171 s each on 4 vCPUs (Intel Xeon).", "r²SCAN relaxation of the glass in the DFT code, 5 runs (126 atoms): 115 to 308 s each on 16 vCPUs (AMD EPYC, Intel Xeon).", "levels of the glass in the DFT code, once with HSE06 and twice with dielectric-dependent PBE0, 5 runs (126 atoms): 149 to 231 s each on 16 vCPUs (AMD EPYC).", "r²SCAN relaxation of the glass in the DFT code, with no result: 765 s on 16 vCPUs (Intel Xeon).", "melt and quench of the insulator on the channel with PET-MAD, 10 runs (301 atoms): 784 to 2,051 s each on 16 vCPUs (AMD EPYC, Intel Xeon).", "r²SCAN relaxation of the stack in the DFT code, 10 runs (397 atoms): 157 to 640 s each on 16 vCPUs (AMD EPYC, Intel Xeon)."]}